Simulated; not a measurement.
{"fragment": "Ti(C2H4)I3", "formula": "TiC2H4I3", "face": "Al₃Ti(110)", "about": "Part of a network of reactions for the thermal atomic layer deposition of Al3Ti on itself. The slab was cut from the crystal at rev-vdW-DF2's lattice (a = 3.833, c = 8.610 Å), and is 8.1 Å thick, with its lowest 57% of atoms held and Al outermost. In rev-vdW-DF2 it had the lowest surface energy of 23 endings of 9 low-index faces that aren't polar, each in its smallest cell, at chemical potentials midway between those of the film's equilibria with its two neighbouring solids. In rev-vdW-DF2's tests of this slab with Cl, CO and an adatom, a finer k-mesh than the energies' moved an energy of adsorption by up to 0.03 eV (1.9%), a wider cell (where the site was the same) by 0.007 eV (0.5%), and more held layers by 0.07 eV (4.5%), where the percentages are of those energies' mean size.", "method": "Plane-wave PAW DFT. rev-vdW-DF2 made the structures and vibrations, from starts that learned potentials proposed, and r²SCAN+rVV10, optB88-vdW and RPBE are single points on those structures. optB88-vdW is close kin to rev-vdW-DF2, so their agreement shows little, and RPBE has no dispersion, so it binds large fragments too weakly. A star marks what is adsorbed. Each fragment is alone in its cell on a clean face, where a film that grows is crowded and rough. Energies are electronic, with no zero-point energy unless they say so. The slab is Al66Ti18, with its lowest 48 atoms held, in a cell of 1.40 nm² by 25 Å, with a dipole correction. Its k-mesh is 2×2 shifted for structures and 3×3 shifted for energies, which are extrapolated from a Gaussian smearing of 0.2 eV. Each energy had a search for lower electronic states. rev-vdW-DF2's also tested for a magnet, and the other methods have spin only where it found one. Free molecules and solids were relaxed in rev-vdW-DF2 too, in cells and meshes of their own, and each method has one cutoff for them and the slab. Atoms count as bonded within 1.22 times the sum of their covalent radii plus 0.1 Å, and hollows of different stacking aren't told apart. Wavenumbers are with the slab held still, so by the reduced mass the stretch of a bond to one of its atoms is too low, by up to about half where that atom is much the lighter.", "search": "The learned potential PET-MAD relaxed 112 starts, which were made by docking it at random sites. It then tried 96 changes to the lowest. Another learned potential relaxed 144 more starts. DFT relaxed 5 of the proposed structures.", "known_errors": ["Against 9 binding energies of H, O and small molecules on Ru, Rh and Ir, derived from measurements, the mean absolute error was 0.33 eV (29% of the mean size) in rev-vdW-DF2, 0.49 (43%) in r²SCAN+rVV10, 0.33 (29%) in optB88-vdW and 0.29 (25%) in RPBE. In rev-vdW-DF2, all of them were too strong. RPBE's error is mostly that of NH₃ and two alkanes, which it binds too weakly or not at all. In rev-vdW-DF2, 7 differences between them of over 0.2 eV (0.61 on average) were 25% off, and 100% had the right sign. So rev-vdW-DF2 missed our pass mark (0.2 eV and 25%, with differences under 50% off and 85% right in sign). Trends between faces are barely tested. No measured case had a halogen, a precursor or a large ligand, or was on Mo or a compound.", "In all 26 whole reactions that were checked against tabulated enthalpies (of metal halides, carbonyls and RuO₄), all four methods put the way from the gaseous precursor to the film too far uphill, by a mean 1.6 to 1.9 eV a molecule (47% to 57% of the mean size). Their spread doesn't show this error, and how it's shared among the steps is unknown.", "A random 75 early fragments were searched again, about three times as hard and from another seed. In rev-vdW-DF2 that found a state over 0.1 eV lower (3% of a mean formation energy) in 6 of them, by at most 0.8 eV. The larger ones among them had had about 50 to 65 starts on PET-MAD, where later ones have 112."], "first_starts_that_became_something_else_on_PET-MAD": {"Ti(C2H4)I2* + I*": 24, "Ti(C2H4)I* + 2 I*": 1}, "formation_energy_eV": {"reaction": "Ti(solid) + 2 CH4(g) + 3 HI(g) → Ti(C2H4)I3* + 3.5 H2(g)", "rev-vdW-DF2": -3.8, "r²SCAN+rVV10": -4.02, "optB88-vdW": -4.02, "RPBE": -1.95, "range": "2.07 eV, 60% of their mean size (0.22 eV without RPBE)", "signs": "agree"}, "in_rev-vdW-DF2": {"bonded": "Ti to 4 Al and 1 Ti; C to 1 Al (×2); I to 1 Al (×3)", "bonds_to_the_slab_Å": {"Ti1–Al(s)": [2.72, 3.01, 3.02, 3.17], "Ti1–Ti(s)": [2.8], "C2–Al(s)": [2.04], "C5–Al(s)": [2.13], "I8–Al(s)": [2.71], "I9–Al(s)": [2.79], "I10–Al(s)": [2.72]}, "own_bonds_Å": {"Ti1–C5": 2.37, "C2–C5": 1.53, "Ti1–H6": 2.12, "Ti1–I8": 2.93, "Ti1–I9": 2.88, "Ti1–I10": 2.87}, "bader_charge_e": -2.05, "bader_charges_e": {"Ti1": 1.12, "C2": -0.61, "C5": -0.68, "I8": -0.65, "I9": -0.6, "I10": -0.62}, "work_function_eV": {"clean": 4.3, "with_it": 4.42}, "d_band_centre_of_the_bonded_atoms_when_clean_eV": 1.23, "moment_of_the_cell_μB": 0.26, "largest_move_of_a_slab_atom_Å": 0.19, "poses_and_their_eV_above_it_on_the_structures_mesh": [["Ti to 4 Al and 1 Ti; C to 1 Al (×2); I to 1 Al (×3)", 0.0], ["Ti to 4 Al and 1 Ti; C to 1 Al (×2); I to 1 Al (×3)", 0.26], ["Ti to 5 Al; C to 1 Al (×2); I to 1 Al (×2); I to 2 Al", 0.4], ["Ti to 5 Al; C to 1 Al; I to 1 Al; I to 2 Al and 1 Ti (×2)", 0.44]], "structure_Å": "Ti1 0.00 0.00 1.55; C2 -3.08 -1.66 2.05; H3 -3.47 -0.67 2.33; H4 -3.52 -2.41 2.73; C5 -1.55 -1.70 2.10; H6 -1.16 -1.08 2.96; H7 -1.20 -2.71 2.35; I8 1.83 1.92 2.78; I9 -1.95 1.83 2.61; I10 1.80 -1.88 2.74; Ti(s) 0.25 0.17 -1.24; Al(s) -1.09 -1.98 0.04; Al(s) 1.63 2.31 0.10; Al(s) 1.66 -1.99 0.02; Al(s) -1.11 2.34 -0.01; Al(s) -3.85 -1.96 0.18"}, "doubts": ["Some of these results are doubtful; see the notes after them."], "notes_on_the_results": {"doubts": ["It has a moment in r²SCAN+rVV10 that differs from rev-vdW-DF2's by over 2 μB, so that energy may include the slab's own magnetism.", "In DFT 1 of its 5 starts didn't stay whole, and the lowest of those became Ti(C2H4)I2* + I*, so this minimum may be a high and short-lived one, whose energy is no guide to how strongly the face binds it."]}, "run_times": ["a search for a fragment's poses with the learned potential PET-MAD (94 atoms): 523 s on 16 vCPUs (AMD EPYC).", "relaxations with a learned potential, and not DFT (94 atoms): 37 s on one shared H100.", "rev-vdW-DF2 relaxation of a slab, 6 runs (84 to 94 atoms): 22 to 409 s each on 16 vCPUs (AMD EPYC).", "rev-vdW-DF2 single point on a slab, with a search for lower electronic states, 3 runs (84 to 94 atoms): 16 to 228 s each on 16 vCPUs (AMD EPYC).", "r²SCAN+rVV10 single point on a slab, with a search for lower electronic states, 2 runs (84 to 94 atoms): 87 to 949 s each on 16 vCPUs (AMD EPYC).", "optB88-vdW single point on a slab, with a search for lower electronic states, 2 runs (84 to 94 atoms): 23 to 149 s each on 16 vCPUs (AMD EPYC).", "RPBE single point on a slab, with a search for lower electronic states, 2 runs (84 to 94 atoms): 21 to 152 s each on 16 vCPUs (AMD EPYC).", "rev-vdW-DF2 force constants of an adsorbate by finite differences in the DFT code, 2 runs (94 atoms): 531 to 682 s each on 16 vCPUs (AMD EPYC)."]}